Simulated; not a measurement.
{"material": "amorphous Al₆₉B₂₃Si₈ oxide", "family": "silicate glasses and oxynitrides", "design": {"base": "Al", "second": "B", "second_percent": 23, "third": "Si", "third_percent": 8, "fourth": null, "fourth_percent": 0, "nitrogen": 0}, "nominal_atomic_percent": {"Al": 27.17, "B": 9.06, "O": 60.63, "Si": 3.15}, "method": "The learned potential PET-MAD-S 1.6 cooled 6 melts of about 100 atoms (starting temperature 3400 to 3900 K) at 92 to 110 K/ps, with its pressure corrected to DFT's, to 45% of their starting temperature, and then to 300 K in a few ps. r²SCAN+rVV10 then relaxed each glass's atoms and volume at 0 K. Springs kept the hot anions from pairing. So fast a quench leaves more disorder than a real glass has, and the composition may really crystallise or unmix. VASP then calculated the cells in r²SCAN+rVV10 at one k-point, without spin. A cell counts as relaxed if no force is over 0.15 eV/Å. A learned potential proposes how the ions follow a strain or a field, and directions in which it slides are pinned. That can leave one cell's modulus a fifth too high. The moduli are Voigt's averages, an upper bound. Neighbours are counted within 1.32 times the cation's usual distance to its three nearest anions, and their means are over the cations. The mean bond length averages each kind of bond's median. The formation energy is from the elements' crystals and molecules, whose runs had their own cutoff and k-meshes, with no correction. The electrons' responses are plain r²SCAN's. The spectrum is of independent electrons on a finer mesh, with the empty bands raised by HSE06's shift. Tauc's line is fitted where α is 30,000 to 200,000 per cm, and no gap is given where it ends well below the cells' lowest transitions. The index is at 633 nm, from ε∞ in a finite field, with that spectrum's dispersion.", "check_against_measurements": {"summary": "Against measurements on dense films and bulk glasses of oxides and oxynitrides, this method's mean error, and its root-mean-square error in a change, were: density 1% low and 5% (45 cases); Young's modulus 18% low and 21% (29 cases); index 1% high and 3% (34 cases); dielectric constant κ 3% low and 37% (76 cases); Tauc gap 13% low and 23% (31 cases, and 1 with no value). Over amorphous materials of all sorts, they were 1% high and 2% for 50 bond lengths, and 1% high and 13% for 53 coordination numbers. No formation energy or thermal conductivity was compared.", "properties": {"density": {"bar": "met", "least_change_taken_as_resolved": "12%"}, "Young's modulus": {"bar": "missed, with an error in a change of 21% (23% among films), against a bar of 11% and 64% for predicting no change", "least_change_taken_as_resolved": "26%"}, "refractive index": {"bar": "missed, with an error in a change of 4.1% among films, against a bar of 3.5% and 19% for predicting no change", "least_change_taken_as_resolved": "7%"}, "dielectric constant κ": {"bar": "missed, with an error in a change of 37% (45% among films), against a bar of 15% and 90% for predicting no change", "least_change_taken_as_resolved": "57%"}, "Tauc gap": {"bar": "missed, with an error in a change of 23%, against a bar of 9% and 39% for predicting no change", "least_change_taken_as_resolved": "26%"}, "mean bond length": {"bar": "missed, with an error in a change of 2.7% among films, against a bar of 2% and 22% for predicting no change", "least_change_taken_as_resolved": "4%"}, "mean coordination number": {"bar": "missed, with an error in a change of 13% (15% among films), against a bar of 10% and 69% for predicting no change", "least_change_taken_as_resolved": "17%"}}}, "density_g_per_cm3": {"mean": 2.87, "standard_error": 0.075, "cells": 6}, "youngs_modulus_gpa": {"mean": 124.566, "standard_error": 9.643, "cells": 6}, "refractive_index": {"mean": 1.621, "standard_error": 0.019, "cells": 4}, "static_dielectric_constant": {"mean": 6.989, "standard_error": 0.489, "cells": 4}, "tauc_gap_ev": {"mean": 6.124, "standard_error": 0.121, "cells": 4}, "mean_coordination": {"mean": 4.23, "standard_error": 0.057, "cells": 6}, "mean_bond_length_angstrom": {"mean": 1.723, "standard_error": 0.009, "cells": 6}, "formation_energy_ev_per_atom": {"mean": -3.023, "standard_error": 0.009, "cells": 6}, "reuss_lower_bound_on_youngs_modulus_gpa": 111.701, "neighbours": {"Al": {"O": {"number": 4.58, "median_distance_angstrom": 1.809}}, "B": {"O": {"number": 3.204, "median_distance_angstrom": 1.388}}, "O": {"Al": {"number": 2.05, "median_distance_angstrom": 1.809}, "B": {"number": 0.478, "median_distance_angstrom": 1.388}, "Si": {"number": 0.218, "median_distance_angstrom": 1.645}}, "Si": {"O": {"number": 4.158, "median_distance_angstrom": 1.645}}}, "spectrum": {"note": "Near and below the gap it includes the defect states that so fast a quench leaves.", "photon_energy_ev": [5.1, 5.6, 6.1, 6.6, 7.1, 7.6, 8.1, 8.6, 9.1], "epsilon_2": [0.0, 0.003, 0.014, 0.069, 0.169, 0.29, 0.462, 0.716, 0.978]}, "notes_on_the_results": {"remarks": ["HSE06's highest filled and lowest empty levels at Γ, which may be a defect's, lie 6.26, 5.03, 5.66, 5.84 eV apart in the cells. It puts the six levels on each side of the gap 1.16 eV further apart, on average, than r²SCAN does.", "Tauc's line is fitted to the cells' mean r²SCAN spectrum of independent electrons, raised by that much, where α is 30,000 to 200,000 cm⁻¹. α first reaches 10,000 cm⁻¹ at 6.45 eV and 100,000 cm⁻¹ at 8.10 eV.", "The cells' own indices are 1.661, 1.572, 1.639, 1.610, and those cells' mean density is 2.845 g/cm³."]}, "run_times": ["melt and quench on the learned potential PET-MAD-S 1.6 (with VASP's single points, to correct its pressure), 6 runs (99 to 102 atoms): 2,463 to 5,593 s each on 4 vCPUs (AMD EPYC, Intel Xeon).", "r²SCAN+rVV10 relaxation in VASP, 6 runs (99 to 102 atoms): 237 to 796 s each on 16 vCPUs (AMD EPYC).", "r²SCAN response to a field in VASP, 4 runs (99 atoms): 304 to 1,017 s each on 16 vCPUs (AMD EPYC, Intel Xeon).", "r²SCAN+rVV10 force constants in VASP, 4 runs (99 atoms): 313 to 527 s each on 16 vCPUs (Intel Xeon).", "r²SCAN+rVV10 elastic constants in VASP, 6 runs (99 to 102 atoms): 654 to 936 s each on 16 vCPUs (AMD EPYC, Intel Xeon).", "HSE06 levels in VASP, 4 runs (99 atoms): 71 to 136 s each on 16 vCPUs (AMD EPYC, Intel Xeon).", "r²SCAN optical spectrum in VASP, 4 runs (99 atoms): 184 to 662 s each on 16 vCPUs (AMD EPYC, Intel Xeon)."]}